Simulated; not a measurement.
{"formula": "Mg2NF", "space_group": "I4_1/amd", "property": "point defect", "of": {"defect": "C on N's site"}, "method": {"name": "DD-RSH-CAM supercell at one k-point, with the atoms held where r²SCAN left them after a search in PBEsol, and corrected for its size", "program": "VASP 6.6.1, with our DFT code for the band gap and the permittivities, and pydefect 0.10.1 for the correction", "known_error": "Four deep acceptors' levels were 0.4 to 1.2 eV deeper than measured."}, "notes": ["Charges from +3 to −1 were calculated, in a supercell of 72 atoms whose images lie 10.1 Å apart. There, at one mean-value k-point, away from Γ, VASP relaxed 15 defect structures with PBEsol, and then, with r²SCAN, the best at each charge that the defect held. A relaxation stops, often at its first step in the second functional, once it is predicted to gain under 4 meV more in the first or 8 meV in the second, and that gain is counted. One that runs out of steps may have up to 50 meV left. The size correction (after Kumagai and Oba) uses a static permittivity of 9.0 to 12.5 by axis.", "VASP then ran DD-RSH-CAM on four of the defect's structures and on the perfect cell, with the atoms held. Those are the states that were stable in r²SCAN or might become so, and the hybrid hasn't tested any other charge. The valence-band top is the perfect cell's highest level, moved by r²SCAN's step from its k-point to the true top, and the gap of 4.9 eV is DD-RSH-CAM's by our DFT code. DD-RSH-CAM's share of exact exchange falls from 100% at short range to 29% at long range, which is the inverse of the crystal's electronic permittivity, and is half way between at 0.4 Å.", "Each charge's spin was chosen at a k-point that splits degenerate levels, and in PBEsol unless another came close there, so a higher one may be the true one. Only the nearest neighbours are listed, so longer bonds may be left out.", "In our tests on seven alkali halides, DD-RSH-CAM's gap was within 0.45 eV of the measured one in five, and 0.8 and 1.3 eV too wide in the two fluorides. So this gap may be too wide, and levels may lie nearer one edge or both than is given.", "The remaining notes are on the crystal's structure and ground state.", "The gap in r²SCAN is typically 20 to 30% too narrow, by our tests."], "caution": "Some of these results are doubtful; see the notes after them.", "values": {"host_band_gap_eV": 4.88, "stable_charges": null, "transition_levels": [{"charges": "+2/+1", "above_valence_band_eV": null, "below_conduction_band_eV": null}, {"charges": "+1/0", "above_valence_band_eV": 1.68, "below_conduction_band_eV": 3.2}, {"charges": "0/-1", "above_valence_band_eV": 2.57, "below_conduction_band_eV": 2.32}]}, "structure": {"origin_choice": 2, "cell": {"a": 4.173, "c": 10.054}, "sites": [["Mg", "8e", 0, 0.25, 0.0874], ["N", "4a", 0, 0.75, 0.125], ["F", "4b", 0, 0.25, 0.375]], "relaxed_in": "r²SCAN", "starting_structure": "a calculated one from the Materials Project"}, "ground_state": {"method": "r²SCAN", "program": "our DFT code", "energy_above_hull_meV_per_atom": 4, "magnetic_order": "none"}, "notes_on_the_results": {"notes": ["The study in r²SCAN has these doubts. At a charge of +2, but for the move of the valence-band top to HSE06's, holes are bound hardly more deeply than in the perfect crystal, if at all, and may lie on the host. So that charge isn't counted. Whether a charge more positive than +1 is stable isn't known, since that turns on an energy that this method can't give. The hybrid ran only on its structures, so a level beside a charge of +2 isn't settled here either.", "As the Fermi level rises through the gap, the defect's charge seems to go from +2 to +1, then 0, then −1. (+2/+1) isn't settled, and came out 0.54 eV above the valence-band top and 4.34 eV below the conduction-band bottom. (+1/0) lies 1.68 eV above the valence-band top and 3.20 eV below the conduction-band bottom. (0/−1) lies 2.57 eV above the valence-band top and 2.32 eV below the conduction-band bottom.", "Counting from the valence-band top, the study from r²SCAN's energies, in HSE06's gap of 3.6 eV, has (+2/+1) at 0.05 eV; (+1/0) at 0.89 eV; (0/−1) at 1.82 eV. That puts (+2/+1) 3.55 eV, (+1/0) 2.71 eV and (0/−1) 1.78 eV below HSE06's conduction-band bottom. Not all of that study's levels are settled.", "At a charge of −1, it has 6 Mg at 2.12 to 2.15 Å, where N had 6 Mg at 2.13 Å. At a charge of 0, with one unpaired electron and 63% of the atoms' spin on one C, it has 6 Mg at 2.16 to 2.24 Å, where N had 6 Mg at 2.13 Å. At a charge of +1, with two unpaired electrons and 67% of the atoms' spin on one C, it has 6 Mg at 2.22 to 2.34 Å, where N had 6 Mg at 2.13 Å. At a charge of +2, with three unpaired electrons and 62% of the atoms' spin on one C, it has 6 Mg at 2.27 to 2.39 Å, where N had 6 Mg at 2.13 Å."]}, "run_times": {"this_property": ["Our DFT code, r²SCAN DFPT permittivity and Born charges with their ground state (8 atoms, 200 k-points, further k-points of its own for the field's response): 22 s on 4 vCPUs (AMD EPYC).", "Our DFT code, RPA@r²SCAN dielectric matrix at one q-point with its ground state (8 atoms, 9 k-points, 786 empty bands, 150 eV screening cutoff): 10 s on 4 vCPUs (AMD EPYC).", "Our DFT code, DD-RSH-CAM single point (8 atoms, 147 k-points): 16 s on 16 vCPUs (AMD EPYC).", "Our DFT code, DD-RSH-CAM's screened stand-in single point with band energies (8 atoms, 147 k-points, bands at 2 k-points): 30 s on 16 vCPUs (AMD EPYC).", "Our DFT code, r²SCAN single point (8 atoms, 128 k-points): 5 s on 4 vCPUs (AMD EPYC).", "Our DFT code, HSE06 single point with band energies (8 atoms, 147 k-points, bands at 2 k-points): 20 s on 16 vCPUs (AMD EPYC).", "Our DFT code, r²SCAN single point with band energies (8 atoms, 243 k-points, bands at 4 k-points): 4 s on 4 vCPUs (AMD EPYC).", "Our DFT code, r²SCAN DFPT Γ-point phonons, permittivity and Born charges with their ground state (8 atoms, 200 k-points, further k-points of its own for the field's response): 12 s on 16 vCPUs (AMD EPYC).", "pydefect, finite-size charge corrections, 19 runs: 2 to 3 s each on 4 vCPUs, summing to 49 s.", "Its runs, timed or not, include those on the perfect crystal, and the semilocal search for the defect's structures."]}}